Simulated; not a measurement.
{"formula": "BiScTe3", "space_group": "R3m", "property": "point defect", "of": {"defect": "interstitial Bi"}, "method": {"name": "HSE06 supercell at one k-point, with the atoms held where r²SCAN+rVV10 left them after a search in PBEsol, and corrected for its size", "program": "VASP 6.6.1, with our DFT code for the band gap and the permittivities, and pydefect 0.10.1 for the correction", "known_error": "This sort of defect wasn't checked systematically, but donors' levels deeper than 0.1 eV were 0.3 eV from measured ones on average, and anion vacancies' 0.5 eV."}, "notes": ["Charges from +3 to −1 were calculated, in a supercell of 50 atoms whose images lie 11.2 Å apart. There, at one mean-value k-point, away from Γ, VASP relaxed 20 defect structures with PBEsol, and then, with r²SCAN+rVV10, the best at each charge that the defect held. A relaxation stops, often at its first step in the second functional, once it is predicted to gain under 4 meV more in the first or 8 meV in the second, and that gain is counted. One that runs out of steps may have up to 50 meV left. The size correction (after Kumagai and Oba) uses a static permittivity of 17 to 43 by axis.", "The search stops at a charge of +3, though the defect has more electrons to lose. So a level may be missing where the Fermi level is low.", "Each charge's spin was chosen at a k-point that splits degenerate levels, and in PBEsol unless another came close there, so a higher one may be the true one. Only its likeliest places were calculated, so a lower one may have been missed. Only the nearest neighbours are listed, so longer bonds may be left out.", "The remaining notes are on the crystal's structure and ground state.", "Without spin–orbit coupling, the gap in r²SCAN+rVV10 of a compound of Pb, Bi or Po can be far wider than the real one, as it is in PbTe and Bi₂Te₃.", "With spin–orbit coupling a gap in r²SCAN+rVV10 is usually too narrow, so it needn't be nearer the real one than the gap without."], "caution": "Some of these results are doubtful; see the notes after them.", "values": {"host_band_gap_eV": 1.29, "further_charges_may_be_stable": true}, "structure": {"cell": {"a": 4.248, "c": 30.965}, "sites": [["Bi", "3a", 0, 0, 0], ["Sc", "3a", 0, 0, 0.2038], ["Te", "3a", 0, 0, 0.3895], ["Te", "3a", 0, 0, 0.5946], ["Te", "3a", 0, 0, 0.8221]], "relaxed_in": "r²SCAN+rVV10", "starting_structure": "a calculated one, made by putting other elements into a structure from the Materials Project or the Crystallography Open Database and relaxing it with the learned potential PET-OMat"}, "ground_state": {"method": "r²SCAN+rVV10", "program": "our DFT code", "energy_above_hull_meV_per_atom": 23, "magnetic_order": "none"}, "notes_on_the_results": {"notes": ["VASP then ran HSE06 on five of the defect's structures and on the perfect cell, with the atoms held. Those are the states that were stable in r²SCAN or might become so, and the hybrid hasn't tested any other charge. The valence-band top is the perfect cell's highest level, moved by r²SCAN's step from its k-point to the true top, and the gap of 1.3 eV is HSE06's by our DFT code. Spin–orbit coupling is left out, and may narrow that gap by up to about 1 eV.", "As the Fermi level rises through the gap, the defect's charge goes from +3 to +2, then +1, then −1. (+3/+2) lies 0.42 eV above the valence-band top and 0.87 eV below the conduction-band bottom. (+2/+1) lies 0.55 eV above the valence-band top and 0.74 eV below the conduction-band bottom. (+1/−1) lies 0.64 eV above the valence-band top and 0.65 eV below the conduction-band bottom. It takes more than one electron at once (negative U), and there the charge 0 lies 0.48 eV higher.", "Counting from the valence-band top, the study from r²SCAN+rVV10's energies, in the same gap, has (+3/+2) at 0.29 eV; (+2/+1) at 0.48 eV; (+1/−1) at 0.68 eV.", "At a charge of +3, it has 6 Te at 2.96 to 3.14 Å and 1 Sc at 3.29 Å. At a charge of +2, with one unpaired electron and 64% of the atoms' spin on one Sc and one Bi, it has 6 Te at 2.95 to 3.22 Å and 1 Sc at 2.98 Å. At a charge of +1, it has 1 Sc at 2.83 Å and 6 Te at 2.94 to 3.30 Å. At a charge of −1, it has 3 Te at 2.81 to 3.33 Å and 2 Bi at 3.00 to 3.06 Å, and one Te atom has moved 1.8 Å away from it.", "The charge +2 is stable by only 0.07 eV, which is within this method's error, so it may not be stable at all."]}, "run_times": {"this_property": ["Our DFT code, r²SCAN single point, 2 runs (5 atoms): 5 s (64 k-points) and 17 s (338 k-points) on 4 vCPUs (Intel Xeon).", "Our DFT code, r²SCAN single point with band energies, 5 runs (5 atoms): from 4 s (121 k-points, bands at 4 k-points) to 8 s (64 k-points, bands at 49 k-points) on 4 vCPUs, summing to 30 s.", "Our DFT code, HSE06 single point with band energies (5 atoms, 100 k-points, bands at 3 k-points): 93 s on 16 vCPUs (AMD EPYC).", "Our DFT code, r²SCAN DFPT Γ-point phonons, permittivity and Born charges with their ground state (5 atoms, 169 k-points, further k-points of its own for the field's response): 38 s on 16 vCPUs (AMD EPYC).", "pydefect, finite-size charge corrections, 27 runs: 2 to 3 s each on 4 vCPUs, summing to 65 s.", "Its runs, timed or not, include those on the perfect crystal, and the semilocal search for the defect's structures."]}}